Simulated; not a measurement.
{"formula": "Rb2Pa2USe6", "space_group": "C2/m", "property": "band gap", "method": {"name": "HSE06, without phonons or spin–orbit coupling", "program": "dft", "known_error": "In our tests HSE06 and r²SCAN disagreed on which magnets are half-metals, as on Co₂MnSi and Co₂FeSi, and we have no test of one spin's gap against measurement."}, "notes": ["HSE06 exaggerates a metal's splitting of the spins, and can make a half-metal of one that really has no such gap, or no moments.", "The calculation keeps the crystal's symmetry, so it could miss a gap that needs orbitals or charges to order, or atoms to pair.", "The remaining notes are on the crystal's structure and ground state.", "Few compounds of Pa have been made, so a missing competing phase is likelier than usual.", "A partly filled 5f shell has several states in r²SCAN, and a calculation can end in one that is up to 0.1 eV per atom above the lowest, with another gap and another ranking of the magnetic orders.", "The ground state's moments on protactinium and uranium are the spins alone, without the orbital moments that spin–orbit coupling brings. The real moments on protactinium and uranium, and their order, may be quite different, or they may vanish.", "r²SCAN puts the filled 5f levels of protactinium and uranium too high and the empty ones too low, which can close a gap, and then makes its magnetic order unreliable.", "r²SCAN+rVV10 can give a metal moments that are too large, or that the real one lacks, and can choose the wrong order."], "caution": "The crystal's structure or ground state is in some doubt; see the notes after the results.", "structure": {"cell": {"a": 7.313, "b": 12.615, "c": 8.447, "beta": 106.32}, "sites": [["Rb", "4g", 0, 0.1676, 0], ["Pa", "4h", 0, 0.3375, 0.5], ["U", "2c", 0, 0, 0.5], ["Se", "4i", 0.2683, 0, 0.2965], ["Se", "8j", 0.2321, 0.1704, 0.6971]], "relaxed_in": "r²SCAN+rVV10", "starting_structure": "a calculated one from the Alexandria database"}, "values": {"band_gap_eV": 0.0, "gap_of_one_spin_eV": 3.31}, "ground_state": {"method": "r²SCAN+rVV10", "program": "dft", "energy_above_hull_meV_per_atom": 36, "band_gap_eV": 0.0, "band_gap_with_spin_orbit_eV": 0.0, "magnetic_order": "ferromagnetic", "kind_of_order_is_decided_in_this_method": false}, "notes_on_the_results": {"notes": ["The bands touch, cross or nearly do, so any gap is under 0.05 eV.", "The band edges aren't followed once the gap has closed, so how far the bands overlap or have crossed is unknown.", "It is a half-metal in HSE06: the minority spin has a gap of 3.31 eV, with the Fermi level about 2.9 eV above the gap's lower edge.", "In r²SCAN+rVV10 it is a half-metal too.", "The remaining notes are on the crystal's structure and ground state.", "The magnetic order is undecided, since the lowest states are too close to rank with confidence.", "Spin–orbit coupling takes the ground state's density of states at the Fermi level from 0.23 to 0.38 per eV per atom."]}, "run_times": {"this_property": ["HSE06 single point with band energies (11 atoms, 45 k-points, bands at 6 k-points, spin-polarised): 58 min on 16 vCPUs (Intel Xeon).", "HSE06 single point with band energies (11 atoms, 45 k-points, bands at 6 k-points, spin-polarised): 9.7 min on 32 vCPUs (Intel Xeon).", "PBEsol+U single point, 3 runs (11 atoms, 8 k-points, spin-polarised): 27 s to 3.7 min each on 4 vCPUs (Intel Xeon), summing to 4.8 min.", "PBEsol+U search for the lowest filling of the orbitals (11 atoms, 8 k-points, spin-polarised, light settings): 5.5 min on 4 vCPUs (Intel Xeon).", "HSE06 single point with band energies, with its SCF unconverged, 4 runs (11 atoms, 45 k-points, bands at 6 k-points, spin-polarised): 3.2 to 4.5 min each on 32 vCPUs (Intel Xeon), summing to 16 min.", "Together these used 30 vCPU-hours."]}}